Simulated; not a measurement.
{"subject": "A step of wet etching: the Si–Ge bond of Si(OH)₃–GeH₃, attacked in water by F⁻ with NH₄⁺, with 3 further water molecules", "context": "The cluster is a free molecule that stands for one site of SiGe, with no lattice to hold it. The etchant is met in ammonium fluoride. Clusters and etchants are crossed systematically, so this needn't be a workable etch, and one step's rate isn't a film's etch rate.", "cluster_smiles": "O[Si:1](O)(O)[GeH3:2]", "etchant_smiles": "[F-:3].[NH4+]", "numbered_atoms": "1 is the centre, 2 leaves it, and 3 or an atom like it attacks. Protons on N, O, S and halogens are free to move, so the names are of the starting forms.", "total_charge": 0, "method": {"search": "A learned potential (OrbMol-v2), with a correction for the solvent that we fitted to DFT, searched at random for the complexes, intermediates and saddles, with protons passing directly or by way of the other molecules. It kept only paths on which the named etchant breaks the named bond, though a water may bind the centre too, and which leave the cluster's other bonds whole. So an attack by another of the molecules, on another bond or on a capping group may be faster. Most of that search ran on a quicker network that we taught to copy the potential, which then refined the lowest. All structures are closed shells, so no path by way of radicals, or of the solid's own electrons and holes, was searched.", "structures_and_vibrations": "B3LYP-D4 in PySCF, in a C-PCM continuum of water with SMD's radii (but at least 2 Å for metals), then converged the lowest candidates, followed each saddle downhill to both its ends by relaxations in short steps, and gave the vibrations, by differences of its forces. Its basis is def2-SVP on H to F, and def2-TZVP on heavier atoms without the main groups' f functions, with diffuse functions on N, chalcogens and halogens. Every structure, vibration and energy here is from DFT or beyond. ", "energies": "Final energies are single points by PySCF, in the def2-TZVPD basis with density fitting, in SMD's continuum of water at 25 °C, with SMD18's radii for Br and I and at least 2 Å for each metal. Elements past Kr have def2's scalar-relativistic core potentials, and there is no other relativity, no spin–orbit coupling and no counterpoise correction. The second continuum is C-PCM, with 1.2 times the van der Waals radii (1.32 Å for H, and at least 2.4 Å for metals) and no surface tensions. The values in a vacuum are on the same structures. There most ions with two or more negative charges don't bind their last electrons, which only the basis holds in. CCSD(T) is a composite estimate of its basis limit in a vacuum, with ωB97M-V's solvation energy added: Hartree–Fock in quadruple zeta, MP2's correlation extrapolated from triple and quadruple zeta (both by PySCF), and Psi4's DLPNO-CCSD(T) less its local MP2 in triple zeta, with its normal cut-offs, but for a tight one on pairs and looser ones on triples. The bases are jun-cc-pV(n+d)Z for H, B to F and Al to Cl, cc-pwCVnZ for the d block, and aug-cc-pwCVnZ less its highest diffuse shell for the heavier p block, with core potentials from Cu on. The d block's outer cores and the heavier p block's d shells are correlated, and other cores are frozen. On 14 small reactions of ours, the local approximation was 0.014 eV (0.6% of their mean size) from canonical CCSD(T) on average, and at most 0.04 eV (3%), and bound every complex a little too weakly.", "charges_and_bond_orders": "Charges, Wiberg's bond orders (both in intrinsic atomic orbitals) and frontier levels are ωB97M-V's in SMD. Atoms are numbered by their lines in that point's own structure, and angles are in degrees.", "free_energies": "A free energy adds to each method's energy the zero-point and thermal terms of a rigid rotor and harmonic oscillator, with Grimme's free-rotor entropy for soft modes, at 1 mol/L. Each state is the lowest arrangement that was found for it, with no symmetry number or entropy of conformers, so values are for one bond. Changes of conformer and of hydrogen bonds, the moves of protons away from an intermediate's centre or within the reactants' and products' complexes, and a metal's uptake of water are all taken to be fast.", "barriers_and_rates": "The barrier is the largest rise in free energy along the path, from the separate reactants, their complex, or any intermediate that is reached before that rise's top. B3LYP-D4, with estimated thermal terms, judges which minima off the path are so reached. But where such a minimum seemed deep enough to raise the barrier, and its way in lay within about 30 kJ/mol of that top, ωB97M-V at 25 °C settles it for all methods. Every method's barrier is along the path that is lowest by ωB97M-V, which needn't be its own lowest. Rates are Eyring's, with no tunnelling or recrossing. The continuum is that of pure water at 25 °C at every temperature, which is a rough stand-in for a hot or concentrated bath, and its own entropy is counted in the energy. Bringing molecules together costs a gas's entropy here, so a barrier from the separate reactants probably grows too fast with temperature, by roughly 15 kJ/mol in 100 K, and these rates give no reliable activation energy."}, "known_errors": "These calculations missed their check against measurements, in every method. On 31 measured rates of molecules in water, ωB97M-V's barriers are 13 kJ/mol (17%) off on average, which is over a hundredfold in rate. It orders 49 of 53 clearly different pairs of molecules' rates rightly, but its differences are about as far off as the measured ones are large. Against 19 etch rates of Si, Ge and their compounds, each taken as one site's barrier, it's 27 kJ/mol (30%) off, and orders only 16 of 21 clear pairs rightly, so it doesn't predict selectivities. Its 22 activation energies are 30 kJ/mol (51%) too low on average. No molecule tested an oxidation, fluoride's attack on Si, or any bond of Si or Ge but Si–O, and nothing tested HfO₂, ZrO₂, a low-k film or any III–V compound but AlN. For bonds of Ge, ωB97M-V rightly makes SiGe slower than Si in TMAH, but with a barrier 40 kJ/mol (46%) too high. That of Ge in H₂O₂ is 57 (83%) too high, which wrongly makes it slower than Si there, though it really etches far faster. In our own tests, three new searches in place of the one, with an earlier and less thorough way of following them up, moved 102 barriers by 4 kJ/mol (6%) on average, 13 of them by over 10, and by at most 26. Converging and vibrating the structures again in a triple-zeta basis on every atom moved 21 smaller cases' barriers by 1.2 kJ/mol (1.4%) on average, and by at most 4. The forces leave out the grid's response. Adding it, on a finer grid, moved 34 structures' free energies by 0.3 kJ/mol on average (0.4% of a typical barrier), and by at most 3.", "separate_reactants": {"about": "The zero of every level is the cluster alone at 1 mol/L, and the etchant together with its waters at 1 mol/L, each in the continuum. That leaves out the coming together of F⁻ and NH₄⁺ from a dilute bath, whose free energy is −6 kJ/mol by ωB97M-V at 1 mol/L, from three waters round each. The etchant's waters are arranged as in a further search, for forms with fewer hydrogen bonds, whose softer vibrations lower the free energy. ", "cluster": {"centre": "Si2", "centre's_charge": 1.61, "centre's_neighbours": [{"atoms": "Si2–Ge5", "group": "GeH₃, which leaves", "length_ang": 2.386, "bond_order": 0.88, "charge": 0.12}, {"atoms": "Si2–O1", "group": "OH", "length_ang": 1.647, "bond_order": 0.74, "charge": -0.92, "hydrogen_bonds_accepted": 0, "angle_from_the_leaving_atom": 112}, {"atoms": "Si2–O3", "group": "OH", "length_ang": 1.647, "bond_order": 0.74, "charge": -0.92, "hydrogen_bonds_accepted": 0, "angle_from_the_leaving_atom": 112}, {"atoms": "Si2–O4", "group": "OH", "length_ang": 1.647, "bond_order": 0.74, "charge": -0.92, "hydrogen_bonds_accepted": 0, "angle_from_the_leaving_atom": 112}], "highest_filled_eV": -9.786, "lowest_empty_eV": 0.733}, "etchant_with_its_waters": {"molecules": "F⁻ + NH₄⁺ + 3 H₂O", "highest_filled_eV": -11.274, "imaginary_modes_counted_as_real_per_cm": ["50i", "33i", "23i", "15i"]}}, "mechanism": "associative: the centre takes a new group, and the bond breaks afterwards", "lowest_path_found": [{"point": "the reactants' complex", "molecules": "GeSiH₆O₃ + F⁻ + NH₄⁺ + 3 H₂O", "free_energy_at_25_C_kJ_per_mol": {"ωB97M-V": 27.3, "PBE0-D3(BJ)": 20.6, "r²SCAN-D4": 20.0, "LC-ωPBE-D3(BJ)": 32.0, "ωB97M-V in C-PCM": 14.1}, "energy_without_thermal_terms_by_ωB97M-V_kJ_per_mol": -59.8, "centre": "Si2", "centre's_charge": 1.55, "centre's_neighbours": [{"atoms": "Si2–Ge5", "group": "GeH₃, which leaves", "length_ang": 2.378, "bond_order": 0.91, "charge": 0.15}, {"atoms": "Si2–O1", "group": "OH", "length_ang": 1.644, "bond_order": 0.78, "charge": -0.94, "hydrogen_bonds_accepted": 0, "angle_from_the_leaving_atom": 108}, {"atoms": "Si2–O3", "group": "OH", "length_ang": 1.646, "bond_order": 0.77, "charge": -0.94, "hydrogen_bonds_accepted": 0, "angle_from_the_leaving_atom": 108}, {"atoms": "Si2–O4", "group": "OH", "length_ang": 1.653, "bond_order": 0.73, "charge": -0.93, "hydrogen_bonds_accepted": 1, "angle_from_the_leaving_atom": 112}]}, {"point": "saddle 1", "what": "Between the two ends of its descents, Si2–F6 forms.", "unstable_mode_per_cm": "122i", "that_mode_mostly_changes": ["Si2–F6"], "free_energy_at_25_C_kJ_per_mol": {"ωB97M-V": 41.5, "PBE0-D3(BJ)": 45.5, "r²SCAN-D4": 43.0, "LC-ωPBE-D3(BJ)": 47.8, "ωB97M-V in C-PCM": 40.1}, "energy_without_thermal_terms_by_ωB97M-V_kJ_per_mol": -34.7, "centre": "Si2", "centre's_charge": 1.57, "centre's_neighbours": [{"atoms": "Si2–Ge5", "group": "GeH₃, which leaves", "length_ang": 2.379, "bond_order": 0.88, "charge": 0.14}, {"atoms": "Si2–O1", "group": "OH", "length_ang": 1.677, "bond_order": 0.68, "charge": -0.88, "hydrogen_bonds_accepted": 1, "angle_from_the_leaving_atom": 119}, {"atoms": "Si2–O3", "group": "OH", "length_ang": 1.684, "bond_order": 0.68, "charge": -0.94, "hydrogen_bonds_accepted": 0, "angle_from_the_leaving_atom": 99}, {"atoms": "Si2–O4", "group": "OH", "length_ang": 1.663, "bond_order": 0.73, "charge": -0.91, "hydrogen_bonds_accepted": 0, "angle_from_the_leaving_atom": 119}, {"atoms": "Si2–F6", "group": "F", "length_ang": 2.214, "bond_order": 0.2, "charge": -0.66, "hydrogen_bonds_accepted": 2, "angle_from_the_leaving_atom": 80}]}, {"point": "intermediate 1", "what": "an adduct", "molecules": "GeSiH₆O₃F⁻ + NH₄⁺ + 3 H₂O", "free_energy_at_25_C_kJ_per_mol": {"ωB97M-V": 33.6, "PBE0-D3(BJ)": 36.9, "r²SCAN-D4": 34.6, "LC-ωPBE-D3(BJ)": 41.7, "ωB97M-V in C-PCM": 26.3}, "energy_without_thermal_terms_by_ωB97M-V_kJ_per_mol": -53.9, "centre": "Si2", "centre's_charge": 1.6, "centre's_neighbours": [{"atoms": "Si2–Ge5", "group": "GeH₃, which leaves", "length_ang": 2.404, "bond_order": 0.84, "charge": 0.08}, {"atoms": "Si2–O1", "group": "OH", "length_ang": 1.701, "bond_order": 0.66, "charge": -0.89, "hydrogen_bonds_accepted": 1, "angle_from_the_leaving_atom": 121}, {"atoms": "Si2–O3", "group": "OH", "length_ang": 1.683, "bond_order": 0.71, "charge": -0.92, "hydrogen_bonds_accepted": 0, "angle_from_the_leaving_atom": 122}, {"atoms": "Si2–O4", "group": "OH", "length_ang": 1.761, "bond_order": 0.57, "charge": -0.91, "hydrogen_bonds_accepted": 1, "angle_from_the_leaving_atom": 91}, {"atoms": "Si2–F6", "group": "F", "length_ang": 1.794, "bond_order": 0.41, "charge": -0.64, "hydrogen_bonds_accepted": 1, "angle_from_the_leaving_atom": 86}]}, {"point": "saddle 2", "what": "Between the two ends of its descents, Si2–Ge5 breaks.", "unstable_mode_per_cm": "110i", "that_mode_mostly_changes": ["Si2–Ge5"], "free_energy_at_25_C_kJ_per_mol": {"ωB97M-V": 44.1, "PBE0-D3(BJ)": 47.6, "r²SCAN-D4": 44.2, "LC-ωPBE-D3(BJ)": 68.1, "ωB97M-V in C-PCM": 36.6}, "energy_without_thermal_terms_by_ωB97M-V_kJ_per_mol": -38.0, "centre": "Si2", "centre's_charge": 1.84, "centre's_neighbours": [{"atoms": "Si2–Ge5", "group": "GeH₃, which leaves", "length_ang": 2.977, "bond_order": 0.37, "charge": -0.28}, {"atoms": "Si2–O1", "group": "OH", "length_ang": 1.655, "bond_order": 0.74, "charge": -0.9, "hydrogen_bonds_accepted": 0, "angle_from_the_leaving_atom": 85}, {"atoms": "Si2–O3", "group": "OH", "length_ang": 1.65, "bond_order": 0.73, "charge": -0.89, "hydrogen_bonds_accepted": 1, "angle_from_the_leaving_atom": 88}, {"atoms": "Si2–O4", "group": "OH", "length_ang": 1.666, "bond_order": 0.7, "charge": -0.89, "hydrogen_bonds_accepted": 1, "angle_from_the_leaving_atom": 84}, {"atoms": "Si2–F6", "group": "F", "length_ang": 1.656, "bond_order": 0.54, "charge": -0.63, "hydrogen_bonds_accepted": 0, "angle_from_the_leaving_atom": 177}]}, {"point": "intermediate 2", "what": "an intermediate with the bond broken and a new group on the centre", "molecules": "SiH₃O₃F + GeH₃⁻ + NH₄⁺ + 3 H₂O", "free_energy_at_25_C_kJ_per_mol": {"ωB97M-V": 18.1, "PBE0-D3(BJ)": 18.4, "r²SCAN-D4": 12.8, "LC-ωPBE-D3(BJ)": 45.2, "ωB97M-V in C-PCM": 8.3}, "energy_without_thermal_terms_by_ωB97M-V_kJ_per_mol": -60.3, "centre": "Si2", "centre's_charge": 1.99, "centre's_neighbours": [{"atoms": "Si2–Ge5", "group": "GeH₃, which leaves", "length_ang": 4.314, "bond_order": 0, "charge": -0.36}, {"atoms": "Si2–O1", "group": "OH", "length_ang": 1.62, "bond_order": 0.79, "charge": -0.94, "hydrogen_bonds_accepted": 0, "angle_from_the_leaving_atom": 73}, {"atoms": "Si2–O3", "group": "OH", "length_ang": 1.621, "bond_order": 0.78, "charge": -0.94, "hydrogen_bonds_accepted": 0, "angle_from_the_leaving_atom": 128}, {"atoms": "Si2–O4", "group": "OH", "length_ang": 1.627, "bond_order": 0.76, "charge": -0.91, "hydrogen_bonds_accepted": 1, "angle_from_the_leaving_atom": 41}, {"atoms": "Si2–F6", "group": "F", "length_ang": 1.612, "bond_order": 0.61, "charge": -0.59, "hydrogen_bonds_accepted": 0, "angle_from_the_leaving_atom": 124}]}, {"point": "saddle 3", "what": "Between the two ends of its descents, H13 moves from O4 to Ge5.", "unstable_mode_per_cm": "1352i", "that_mode_mostly_changes": ["O4–H13", "Ge5–H13"], "free_energy_at_25_C_kJ_per_mol": {"ωB97M-V": 29.4, "PBE0-D3(BJ)": 25.5, "r²SCAN-D4": 14.1, "LC-ωPBE-D3(BJ)": 48.4, "ωB97M-V in C-PCM": 21.5}, "energy_without_thermal_terms_by_ωB97M-V_kJ_per_mol": -38.6, "centre": "Si2", "centre's_charge": 1.96, "centre's_neighbours": [{"atoms": "Si2–Ge5", "group": "GeH₃, which leaves", "length_ang": 4.142, "bond_order": 0, "charge": -0.1}, {"atoms": "Si2–O1", "group": "OH", "length_ang": 1.636, "bond_order": 0.75, "charge": -0.95, "hydrogen_bonds_accepted": 0, "angle_from_the_leaving_atom": 76}, {"atoms": "Si2–O3", "group": "OH", "length_ang": 1.635, "bond_order": 0.76, "charge": -0.95, "hydrogen_bonds_accepted": 0, "angle_from_the_leaving_atom": 122}, {"atoms": "Si2–O4", "group": "OH", "length_ang": 1.601, "bond_order": 0.87, "charge": -1.0, "hydrogen_bonds_accepted": 1, "angle_from_the_leaving_atom": 40}, {"atoms": "Si2–F6", "group": "F", "length_ang": 1.624, "bond_order": 0.59, "charge": -0.6, "hydrogen_bonds_accepted": 0, "angle_from_the_leaving_atom": 131}], "other_changing_bonds": [{"atoms": "O4–H13", "length_ang": 1.261, "bond_order": 0.36}, {"atoms": "Ge5–H13", "length_ang": 1.831, "bond_order": 0.57}]}, {"point": "the products' complex", "molecules": "SiH₂O₃F⁻ + GeH₄ + NH₄⁺ + 3 H₂O", "free_energy_at_25_C_kJ_per_mol": {"ωB97M-V": -66.0, "PBE0-D3(BJ)": -58.1, "r²SCAN-D4": -69.2, "LC-ωPBE-D3(BJ)": -55.1, "ωB97M-V in C-PCM": -68.9}, "energy_without_thermal_terms_by_ωB97M-V_kJ_per_mol": -135.3, "centre": "Si2", "centre's_charge": 1.93, "centre's_neighbours": [{"atoms": "Si2–Ge5", "group": "GeH₄, which leaves", "length_ang": 4.195, "bond_order": 0, "charge": 0.38}, {"atoms": "Si2–O1", "group": "O", "length_ang": 1.579, "bond_order": 0.97, "charge": -1.08, "hydrogen_bonds_accepted": 2}, {"atoms": "Si2–O3", "group": "OH", "length_ang": 1.654, "bond_order": 0.71, "charge": -0.93, "hydrogen_bonds_accepted": 0}, {"atoms": "Si2–O4", "group": "OH", "length_ang": 1.638, "bond_order": 0.75, "charge": -0.95, "hydrogen_bonds_accepted": 0}, {"atoms": "Si2–F6", "group": "F", "length_ang": 1.631, "bond_order": 0.58, "charge": -0.61, "hydrogen_bonds_accepted": 0}], "imaginary_modes_counted_as_real_per_cm": ["11i"]}], "barrier": {"at_25_C_kJ_per_mol": {"ωB97M-V": 44.1, "PBE0-D3(BJ)": 47.6, "r²SCAN-D4": 44.2, "LC-ωPBE-D3(BJ)": 68.1, "ωB97M-V in C-PCM": 40.1}, "range_over_the_methods_kJ_per_mol": 28.0, "that_range_as_percent_of_ωB97M-V's_barrier": 64, "by_ωB97M-V_it_runs": "from the separate reactants to saddle 2", "its_parts_by_ωB97M-V_kJ_per_mol": {"energy_in_a_vacuum": -119.5, "the_continuum": 81.5, "zero_point_energy": 15.4, "thermal_enthalpy": -6.9, "minus_T_times_entropy": 73.6}, "the_same_rise_by_the_structures'_B3LYP-D4_kJ_per_mol": 65.4}, "rates": [{"celsius": 25, "barrier_by_ωB97M-V_kJ_per_mol": 44.1, "log10_of_the_rate_per_second_with_1_mol_per_L_of_etchant_with_its_parts_together": {"ωB97M-V": 5.1, "PBE0-D3(BJ)": 4.4, "r²SCAN-D4": 5.1, "LC-ωPBE-D3(BJ)": 0.9, "ωB97M-V in C-PCM": 5.8}}, {"celsius": 80, "barrier_by_ωB97M-V_kJ_per_mol": 56.6, "log10_of_the_rate_per_second_with_1_mol_per_L_of_etchant_with_its_parts_together": {"ωB97M-V": 4.5, "PBE0-D3(BJ)": 4.0, "r²SCAN-D4": 4.5, "LC-ωPBE-D3(BJ)": 0.9, "ωB97M-V in C-PCM": 5.2}}], "net_reaction": {"about": "That bond's reaction with the neutral reagent, between separate molecules in the continuum with no explicit water, each at 1 mol/L but for water, which is pure. Against eight measured equilibria, ωB97M-V's net reactions are 28 kJ/mol (109%) too favourable for the four in which HF replaces a borate's OH, and 6 (47%) off on average for the rest. Against the NBS tables (Wagman et al., J. Phys. Chem. Ref. Data 11, Suppl. 2, 1982), ωB97M-V in SMD hydrates a lone HF 14 kJ/mol (43%) too weakly, and a water 4 kJ/mol (16%) too strongly, which by itself makes the side with HF too high.", "smiles": "F + O[Si](O)(O)[GeH3] >> O[Si](O)(O)F + [GeH4]", "free_energy_at_25_C_kJ_per_mol": {"ωB97M-V": -145.7, "PBE0-D3(BJ)": -129.1, "r²SCAN-D4": -145.1, "LC-ωPBE-D3(BJ)": -136.2, "CCSD(T)": -143.8, "ωB97M-V in C-PCM": -147.5}, "energy_without_thermal_terms_by_ωB97M-V_kJ_per_mol": -137.9}, "starts_in_the_search": 9533, "series": ["Si–GeH₃, with OH or GeH₃ on the centre, in which what changes is the number of GeH₃ groups on the centre", "Si–GeH₃, with H or OH on the centre, in which what changes is the number of OH groups on the centre", "Si–GeH₃, with OH or F on the centre, in which what changes is the number of F groups on the centre", "M(OH)₃–M′H₃, in which what changes is the elements M and M′", "Si(OH)₃–GeH₃ with each etchant"], "structures_ang": {"the separate cluster": ["O -0.523 -1.989 -0.038", "Si 0.410 -0.636 0.072", "O 1.190 -0.722 1.519", "O 1.567 -0.769 -1.092", "Ge -0.868 1.366 -0.151", "H -1.134 -2.079 -0.785", "H 0.675 -0.618 2.335", "H 2.160 -0.019 -1.254", "H -1.792 1.560 1.068", "H -1.745 1.314 -1.419", "H 0.060 2.593 -0.255"], "the reactants' complex": ["O 0.859 -0.340 1.720", "Si -0.001 -1.441 0.853", "O -1.625 -1.237 1.024", "O 0.345 -1.273 -0.754", "Ge 0.543 -3.611 1.660", "F 1.072 2.357 -1.425", "N -1.073 0.919 -2.012", "O -2.281 1.386 0.578", "O 0.288 2.210 1.004", "O 2.486 0.185 -1.393", "H 0.717 0.622 1.510", "H -1.975 -0.320 0.885", "H 1.201 -0.821 -1.003", "H 2.049 -3.899 1.484", "H -0.234 -4.698 0.888", "H 0.205 -3.765 3.157", "H -1.456 0.965 -2.960", "H -1.794 1.173 -1.316", "H -0.245 1.569 -1.894", "H -0.743 -0.038 -1.792", "H -2.996 1.831 1.057", "H -1.441 1.834 0.848", "H 0.603 2.956 1.535", "H 0.642 2.347 0.072", "H 2.849 0.027 -2.277", "H 2.004 1.060 -1.451"], "saddle 1": ["O -1.495 -0.991 0.843", "Si -1.224 -1.095 -0.809", "O -2.763 -0.676 -1.348", "O -1.131 -2.649 -1.396", "Ge 0.021 0.623 -1.883", "F 0.810 -1.598 -0.094", "N 0.522 2.295 1.835", "O 2.694 -2.234 -1.840", "O 1.951 -0.102 1.718", "O -2.180 1.507 1.774", "H -0.720 -1.249 1.367", "H -3.489 -1.258 -1.073", "H -0.297 -3.085 -1.162", "H 0.939 1.394 -0.912", "H -0.879 1.674 -2.580", "H 0.937 0.031 -2.980", "H 0.734 2.801 2.701", "H -0.502 2.066 1.801", "H 0.764 2.888 1.034", "H 1.085 1.407 1.791", "H 2.535 -1.639 -2.588", "H 1.990 -1.992 -1.188", "H 2.877 0.024 1.459", "H 1.555 -0.675 1.007", "H -2.706 1.941 1.085", "H -2.027 0.591 1.437"], "intermediate 1": ["O 1.856 0.018 0.108", "Si 1.017 -1.128 -0.828", "O 1.958 -2.146 -1.781", "O 0.921 -2.321 0.465", "Ge -1.379 -1.073 -1.016", "F 1.032 0.090 -2.144", "N 0.295 2.320 0.573", "O -0.199 -1.336 2.728", "O -0.195 2.512 -2.257", "O -1.626 0.925 2.120", "H 2.066 -0.312 0.994", "H 2.213 -1.753 -2.628", "H 1.753 -2.780 0.662", "H -1.969 0.358 -1.002", "H -2.159 -1.863 0.066", "H -1.827 -1.676 -2.375", "H -0.482 1.912 1.142", "H 1.019 1.579 0.457", "H -0.037 2.574 -0.379", "H 0.688 3.141 1.042", "H 0.203 -1.746 1.916", "H -0.766 -2.025 3.105", "H -1.118 2.370 -2.515", "H 0.216 1.620 -2.303", "H -2.342 0.656 1.525", "H -1.140 0.086 2.324"], "saddle 2": ["O 0.148 2.516 -2.315", "Si 0.196 1.741 -0.854", "O -1.154 0.993 -0.270", "O 1.655 1.402 -0.125", "Ge 0.761 -0.712 -2.442", "F -0.042 3.125 0.023", "N 0.960 0.063 2.390", "O 0.512 -2.316 0.942", "O -1.856 -1.656 -0.385", "O -1.680 1.149 2.432", "H 0.282 1.937 -3.079", "H -1.344 0.043 -0.448", "H 2.128 0.647 -0.506", "H 1.521 -0.660 -3.833", "H -0.410 -1.691 -2.871", "H 1.693 -1.792 -1.738", "H 1.437 0.673 1.705", "H 0.824 -0.874 1.940", "H 0.025 0.477 2.599", "H 1.516 -0.021 3.246", "H 1.136 -2.276 0.198", "H -0.360 -2.146 0.519", "H -2.736 -1.856 -0.028", "H -1.840 -2.037 -1.279", "H -1.599 1.203 1.450", "H -1.773 2.067 2.728"], "intermediate 2": ["O 2.311 1.215 0.729", "Si 1.114 1.002 1.800", "O 1.105 -0.444 2.533", "O -0.362 1.349 1.207", "Ge -0.705 2.099 -1.956", "F 1.465 2.055 2.969", "N -0.256 -1.656 -1.241", "O -2.577 -0.230 1.709", "O 2.083 -0.056 -1.627", "O -0.701 -2.149 1.508", "H 2.285 0.728 -0.135", "H 0.483 -1.144 2.200", "H -0.462 1.698 0.258", "H -1.500 0.929 -2.707", "H 0.636 1.903 -2.826", "H -1.273 3.277 -2.868", "H -1.009 -1.029 -1.553", "H -0.268 -2.504 -1.816", "H 0.653 -1.161 -1.364", "H -0.406 -1.907 -0.237", "H -2.940 -0.034 2.587", "H -1.853 0.426 1.578", "H 2.872 -0.380 -2.090", "H 1.695 0.634 -2.204", "H -0.877 -3.024 1.887", "H -1.513 -1.598 1.663"], "saddle 3": ["O 2.325 1.361 0.724", "Si 1.099 1.018 1.752", "O 1.200 -0.522 2.291", "O -0.353 1.411 1.203", "Ge -0.798 1.982 -1.801", "F 1.481 1.930 3.040", "N -0.155 -1.771 -1.265", "O -2.551 -0.048 1.643", "O 2.145 -0.085 -1.584", "O -0.839 -2.102 1.451", "H 2.339 0.851 -0.121", "H 0.479 -1.152 2.040", "H -0.517 1.693 -0.015", "H -1.613 0.857 -2.553", "H 0.492 2.013 -2.716", "H -1.539 3.265 -2.336", "H -0.922 -1.250 -1.707", "H -0.030 -2.663 -1.755", "H 0.718 -1.205 -1.340", "H -0.396 -1.951 -0.262", "H -2.916 0.156 2.517", "H -1.766 0.558 1.535", "H 2.949 -0.488 -1.949", "H 1.848 0.558 -2.253", "H -1.083 -2.943 1.866", "H -1.597 -1.474 1.597"], "the products' complex": ["O 0.131 0.418 1.697", "Si 0.302 1.967 1.445", "O 1.838 2.462 1.083", "O -0.715 2.615 0.336", "Ge 0.762 0.404 -2.421", "F 0.055 2.817 2.814", "N 1.776 -1.473 0.824", "O -2.719 1.075 -0.652", "O -0.386 -3.113 -0.110", "O -1.867 -1.020 0.877", "H -1.115 -0.450 1.252", "H 2.211 2.131 0.252", "H -0.243 -0.541 -1.747", "H 1.330 -0.265 -3.686", "H 1.918 0.698 -1.449", "H 0.065 1.719 -2.806", "H 1.178 -0.665 1.208", "H 2.335 -1.899 1.570", "H 1.126 -2.181 0.421", "H 2.402 -1.126 0.091", "H -1.453 2.058 -0.024", "H -2.506 0.873 -1.576", "H -1.005 -2.406 0.204", "H -0.467 -3.103 -1.075", "H -2.439 -1.238 1.628", "H -2.513 0.243 -0.157"]}, "run_times": ["search by a learned potential (OrbMol-v2) plus a model of solvation (26 atoms): 983 s on 32 vCPUs (AMD EPYC).", "convergence of saddles, with the descents to their ends, by B3LYP-D4 in C-PCM water, in PySCF, 4 runs (26 atoms): 572 to 778 s each on 8 vCPUs (AMD EPYC).", "relaxation of the lowest candidates by B3LYP-D4 in C-PCM water, in PySCF, 6 runs (26 atoms): 98 to 6,327 s each on 8 vCPUs (AMD EPYC, Intel Xeon).", "vibrations by B3LYP-D4 in C-PCM water, in PySCF, 7 runs (26 atoms): 776 to 1,037 s each on 16 vCPUs (AMD EPYC, Intel Xeon).", "search by a learned potential (OrbMol-v2) plus a model of solvation, 2 runs (11 to 15 atoms): 26 to 397 s each on 16 vCPUs (AMD EPYC).", "relaxation of the lowest candidates by B3LYP-D4 in C-PCM water, in PySCF, 5 runs (2 to 15 atoms): 12 to 152 s each on 4 vCPUs (AMD EPYC).", "vibrations by B3LYP-D4 in C-PCM water, in PySCF, 5 runs (2 to 15 atoms): 7 to 250 s each on 4 vCPUs (AMD EPYC, Intel Xeon).", "search by a learned potential (OrbMol-v2) plus a model of solvation, 3 runs (2 to 8 atoms): 11 to 142 s each on 4 vCPUs (AMD EPYC).", "def2-TZVPD single points in PySCF, in four functionals in SMD water, and in ωB97M-V also in C-PCM and a vacuum, 12 runs (2 to 26 atoms): 11 to 1,254 s each on 4 vCPUs (AMD EPYC, Intel Xeon)."]}